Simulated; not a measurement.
{"formula": "Sr2ZnGe2", "space_group": "C2/m", "property": "Bader charges", "method": {"name": "r²SCAN, with Bader's analysis of the density", "program": "our DFT code", "known_error": "In our tests on over 100 crystals, our DFT code's and VASP's mean charges of an element differed by 0.01 e in the median, and by about 0.3 e at most, in perchlorates, where our DFT code's match a calculation with all the electrons."}, "notes": ["Sites are numbered by element in the order of the structure's list, and are given only where an element's atoms differ by 0.05 e or more.", "A Bader charge is not an oxidation state: in a salt it's usually smaller, and in an alloy it also counts how the atoms share the space.", "Our own script averages the atoms' charges, and gives any maximum of the density on a bond between two like atoms of a non-metal or metalloid to those atoms.", "Electrons between the atoms, as in an electride, count as an atom's unless the density has a maximum there."], "structure": {"cell": {"a": 11.022, "b": 4.725, "c": 11.101, "beta": 119.38}, "sites": [["Sr", "4i", 0.013, 0, 0.3312], ["Sr", "4i", 0.1867, 0, 0.106], ["Zn", "4i", 0.2805, 0, 0.6467], ["Ge", "4i", 0.3616, 0, 0.448], ["Ge", "4i", 0.4889, 0, 0.1148]], "relaxed_in": "r²SCAN", "starting_structure": "a calculated one from the Alexandria database"}, "values": {"mean_charges_e": {"Sr": 1.32, "Zn": -0.14, "Ge": -1.25}, "charges_of_unlike_sites_e": {"Ge1": -1.01, "Ge2": -1.5}, "mean_basin_volumes_Å3": {"Sr": 20.5, "Zn": 20.3, "Ge": 32.4}}, "ground_state": {"method": "r²SCAN", "program": "our DFT code", "energy_above_hull_meV_per_atom": 68, "magnetic_order": "none"}, "run_times": {"this_property": ["Our DFT code, r²SCAN single point with Bader charges (10 atoms, 450 k-points): 16 s on 16 vCPUs (AMD EPYC)."]}}